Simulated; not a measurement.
{"formula": "Y6CO2N2", "space_group": "C2/m", "property": "optical response and colour of a metal", "method": {"name": "r²SCAN", "program": "dft", "known_error": "In our tests on 21 metals, its reflectance near 633 nm missed the measured one by 4 percentage points in the median, but by 19 to 28 in copper, TiN and AuAl₂, and in an earlier test by 38 in VN."}, "notes": ["The spectrum is that of independent particles, without local fields or spin–orbit coupling. The free electrons' damping isn't calculated, but taken as 0.1 eV. The transitions between bands are smeared by 0.1 eV, and their lifetimes, which would smooth peaks and dips, are left out.", "A reflectance is a flat surface's at normal incidence, and the colour is that of its mirror reflection in daylight. They and ε are means over polarisations. The film is free-standing and has that mean ε, and the sunlight is AM1.5G. The sphere is far smaller than the wavelength, and a value for a range is a mean over photon energy.", "The lowest plasmon is taken as the first energy at which ε₁ rises through zero with an ε₂ under 2, or under 5 if that zero is sharp. The strongest peak of energy loss can lie far higher. Over 8 eV ε₁ often grazes zero, so the plasmon can be many eV wide, and another zero could have counted. Its energy hasn't been tested against measurement."], "structure": {"cell": {"a": 6.027, "b": 10.455, "c": 6.036, "beta": 109.6}, "sites": [["Y", "4i", 0.2377, 0, 0.7536], ["Y", "8j", 0.2389, 0.1723, 0.2504], ["C", "2a", 0, 0, 0], ["O", "4g", 0, 0.3307, 0], ["N", "4h", 0, 0.1658, 0.5]], "relaxed_in": "r²SCAN", "starting_structure": "a calculated one from the Alexandria database"}, "values": {"unscreened_plasma_energy_of_free_electrons_eV": 3.33, "least_unscreened_plasma_energy_over_polarisations_eV": 2.91, "polarisation_of_plasmon_and_onset": "in the direction in which the crystal conducts best", "lowest_plasmon_eV": 13.57, "interband_onset_eV": null, "reflectance_percent": {"450 nm": 22, "550 nm": 27, "633 nm": 32, "650 nm": 33}, "permittivity_at_633_nm": {"ε1": 0.5, "ε2": 5.7}, "interband_ε2": {"0.5 eV": 23, "0.75 eV": 18, "1 eV": 12, "1.25 eV": 10, "1.5 eV": 8.2, "2 eV": 5.5, "3 eV": 4.1, "5 eV": 4.3}, "colour_CIELAB": {"L*": 60, "a*": 1, "b*": 7, "C*": 7}, "sunlight_absorbed_by_an_opaque_piece_percent": 59, "daylight_through_a_10_nm_film_percent": 59, "width_of_hyperbolic_range_eV": 0.0, "absorption_of_a_small_sphere_in_water_um2_per_um3": {"400 to 700 nm": 25, "700 to 1350 nm": 15}, "mean_interband_ε2_from_800_to_2500_nm": 14}, "ground_state": {"method": "r²SCAN", "program": "dft", "energy_above_hull_meV_per_atom": 44, "magnetic_order": "none"}, "notes_on_the_results": {"notes": ["The free electrons' plasma energy is 3.33 eV (3.6 along b, 3.5 at 20° from a and 2.9 at 39° from c). The plasmon is given for light polarised in the direction in which the crystal conducts best. That polarisation's ε₁ first rises through zero at 1.42 eV, but with an ε₂ of 8.3 that is too damped to count as a plasmon. The lowest zero that is sharp, or has little loss, is the plasmon at 13.57 eV.", "For light polarised in the direction in which the crystal conducts best, the ε₂ of the transitions between bands is already over 1 at 0.3 eV, the lowest energy that is looked at, so no onset is given. A clear window, in which it stays under 1 just above the plasmon, is looked for only where the plasmon lies under 5 eV.", "At 633 nm, by axis, ε is −0.84 + 5.5i at 13° from c, 1.1 + 6.5i along b and 1.2 + 5.2i at 32° from a. Depending on the polarisation, the reflectance runs from 27 to 36%, a contrast of 9 points.", "Between 0.5 and 5 eV, a small sphere of it in water absorbs with its most prominent peak at 2.68 eV, where its cross-section for each volume is 28 μm² per μm³ and ε is 0.59 + 5.0i for the polarisation that absorbs most. By 5 eV that cross-section has risen further, to 36. The sphere's plasmon needs ε₁ near −3.5 and a small ε₂.", "From 1.43 eV to 2.06 eV, ε₁ is negative for one polarisation and positive for another. But to count as hyperbolic it has to be larger in size than ε₂ in both, and no such range is 0.05 eV wide. Within that stretch it comes nearest at 1.92 eV, where ε is −1.0 + 5.9i at 13° from c and 0.92 + 5.2i at 33° from a."]}, "run_times": {"this_property": ["r²SCAN single point with independent-particle optics (11 atoms, 7×7×7 k-mesh, 132 bands, k·p interpolation between the k-points): 37 s on 16 vCPUs (AMD EPYC)."]}}